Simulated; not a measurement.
{"formula": "C17H20Br2O", "space_group": "P2_1", "property": "refractive index and optical absorption", "method": {"name": "r²SCAN+rVV10 by independent particles, moved to HSE06's gap, without excitons, local fields, phonons or spin–orbit coupling", "program": "dft", "known_error": "In our tests on three crystals of molecules or rare-gas atoms the refractive index was 6 to 9% too high, partly because their relaxed cells are denser than the measured ones."}, "notes": ["Local fields, which are strong in a molecule or a molecular ion, would lower the index most along its bonds, and can halve the birefringence, though they hardly changed a carbonate's.", "The onsets rest on HSE06's gap, which is too narrow in such crystals, and leave out excitons, which lower a real edge and so take back much of that error, or reverse it. In our two tests, that gap lay 0.3 and 0.4 eV above the measured edge of absorption.", "Coordinates of k are in the reciprocal axes of the conventional cell.", "The remaining notes are on the crystal's structure and ground state.", "In a crystal of molecules, the gap in r²SCAN+rVV10 was typically 35 to 45% narrower than by G₀W₀ in our tests."], "values": {"refractive_index_at_long_wavelengths": 1.73, "electronic_permittivity": 2.99, "refractive_index_at_589_nm": 1.76, "refractive_index_at_589_nm_by_polarisation": {"along b": 1.67, "at 7° from c": 1.77, "nearly perpendicular to the bc plane": 1.83}, "birefringence_at_long_wavelengths": 0.14, "birefringence_at_589_nm": 0.157, "abbe_number": 32, "onset_of_direct_absorption_at_1_per_μm_eV": 4.35, "onset_above_band_gap_eV": 0.84, "onset_of_direct_absorption_at_10_per_μm_eV": 5.25, "direct_absorption_at_589_nm_per_μm": 0, "efficiency_of_an_ideal_solar_cell_0.5_μm_thick_by_direct_absorption_percent": 0.1}, "structure": {"cell": {"a": 10.316, "b": 6.892, "c": 11.626, "beta": 110.55}, "sites": [["C", "2a", 0.0145, 0.0028, 0.018], ["C", "2a", 0.0394, 0.5121, 0.7949], ["C", "2a", 0.0566, 0.0102, 0.1455], ["C", "2a", 0.1168, 0.0018, 0.9532], ["C", "2a", 0.1274, 0.4975, 0.0487], ["C", "2a", 0.176, 0.8571, 0.5177], ["C", "2a", 0.1811, 0.5078, 0.8616], ["C", "2a", 0.2198, 0.8131, 0.6551], ["C", "2a", 0.2228, 0.5, 0.9896], ["C", "2a", 0.2468, 0.5973, 0.6741], ["C", "2a", 0.2818, 0.7857, 0.4621], ["C", "2a", 0.2887, 0.5059, 0.8018], ["C", "2a", 0.3237, 0.5743, 0.4897], ["C", "2a", 0.3321, 0.2989, 0.7782], ["C", "2a", 0.3543, 0.5257, 0.6229], ["C", "2a", 0.3858, 0.3188, 0.6721], ["C", "2a", 0.431, 0.1942, 0.889], ["H", "2a", 0.0017, 0.5189, 0.6955], ["H", "2a", 0.0754, 0.7885, 0.4699], ["H", "2a", 0.1022, 0.8738, 0.8947], ["H", "2a", 0.1033, 0.13, 0.8948], ["H", "2a", 0.1392, 0.858, 0.6904], ["H", "2a", 0.1663, 0.0167, 0.1993], ["H", "2a", 0.1631, 0.4918, 0.1483], ["H", "2a", 0.1522, 0.5218, 0.6162], ["H", "2a", 0.1622, 1.0133, 0.5019], ["H", "2a", 0.2227, 1.0006, 0.0187], ["H", "2a", 0.2444, 0.8077, 0.3629], ["H", "2a", 0.2363, 0.2131, 0.7396], ["H", "2a", 0.3142, 0.8931, 0.7056], ["H", "2a", 0.3322, 0.4962, 0.0438], ["H", "2a", 0.3767, 0.8715, 0.4999], ["H", "2a", 0.3813, 0.5803, 0.8629], ["H", "2a", 0.3854, 0.1781, 0.9601], ["H", "2a", 0.4065, 0.532, 0.4574], ["H", "2a", 0.4554, 0.0501, 0.8633], ["H", "2a", 0.4724, 0.7758, 0.0729], ["O", "2a", 0.441, 0.194, 0.6328], ["Br", "2a", 0.1672, 0.4015, 0.3917], ["Br", "2a", 0.4592, 0.1504, 0.2853]], "relaxed_in": "r²SCAN+rVV10", "starting_structure": "a measured one from the Crystallography Open Database"}, "ground_state": {"method": "r²SCAN+rVV10", "program": "dft", "energy_above_hull_meV_per_atom": 120, "magnetic_order": "none"}, "notes_on_the_results": {"notes": ["Every transition is moved up by 0.88 eV, which makes the least direct gap 3.54 eV, as in HSE06. The band gap in HSE06 is 3.51 eV, and without phonons nothing is absorbed between the two.", "The transition across r²SCAN+rVV10's least direct gap, at the zone-boundary point k = (0.5, 0, 0), is forbidden or nearly so: its Kane energy 2|p|²/m is under 0.01 eV. The first transition at that point whose mean Kane energy is 1 eV or more lies 1.73 eV higher.", "Direct absorption that is under 1 per μm, but can still matter in a thick piece, begins at the least direct gap of 3.54 eV.", "Some polarisation reaches 1 per μm at 4.25 eV, and at 4.39 eV all of them do, a spread of 0.14 eV. The first polarisation lies at 41° from a and the last at 31° from c, 80° apart. In between, the strongest absorption falls back to 0.89 per μm, at 4.34 eV.", "Up to 11 eV, the mean ε₂, smoothed by 0.1 eV, has 5 peaks, of which the lowest in energy and the most prominent are 0.28 at 4.5 eV, 2.6 at 5.7 eV, 3.0 at 6.4 eV and 2.0 at 7.2 eV."]}, "run_times": {"this_property": ["HSE06 single point with band energies (80 atoms, 18 k-points, bands at 7 k-points): 2.8 min on 32 vCPUs (Intel Xeon).", "r²SCAN+rVV10 single point with independent-particle optics (80 atoms, 24 k-points, 12-point k-mesh for the optics, 298 bands, k·p interpolation between the k-points): 1.9 min on 16 vCPUs (Intel Xeon).", "r²SCAN+rVV10 single point with independent-particle optics (80 atoms, 24 k-points, 1 k-point for the optics, 111 empty bands): 76 s on 16 vCPUs (Intel Xeon).", "Together these used 2.4 vCPU-hours."]}}